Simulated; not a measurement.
{"formula": "NbP2S6", "space_group": "P1", "property": "infrared spectrum", "method": {"name": "r²SCAN+rVV10, from the harmonic vibrations at Γ and the Born charges, with those charges from Berry phases, and with the electronic permittivity in HSE06", "program": "dft", "known_error": "In our tests of r²SCAN on 200 measured infrared and Raman lines of 41 crystals, half of the frequencies were within 1.6% and nine in ten within 7%, soft ones worst, but no intensity was compared with a measurement; none of those tests was on a magnet."}, "notes": ["In our tests HSE06's electronic permittivity was 5% below the measured one in MnO, and 7 to 25% below PBEsol+U's in four oxides.", "By symmetry, the optical modes are 24A, seen in both Raman and infrared spectra.", "Only a few kinds of bond are examined in naming a mode's motion, so it may also stretch others.", "The lines are at their harmonic, transverse frequencies. Stability away from Γ wasn't calculated. Intensities are areas, averaged over directions and for a mole of the formula as it's written. A relative one has the largest as 100. Only the main shares of the kinetic energy are given.", "The remaining notes are on the crystal's structure and ground state.", "Without a U, the gap in r²SCAN+rVV10 of a compound with moments on an open d shell can be several times too narrow.", "r²SCAN+rVV10 can choose the wrong magnetic order, or give one to a crystal that really has none."], "caution": "Some of these results are doubtful; see the notes after them.", "values": {"infrared_active_lines": 24, "strongest_line_cm-1": 585, "its_intensity_km_per_mol": 1125, "total_intensity_km_per_mol": 4931, "highest_polar_longitudinal_frequency_cm-1": 624, "lines": [{"frequency_cm-1": 108, "symmetry": "A", "relative_intensity": 0, "raman_active": true, "kinetic_energy": "S 84%"}, {"frequency_cm-1": 109, "symmetry": "A", "relative_intensity": 14, "raman_active": true, "kinetic_energy": "S 71%, Nb 25%"}, {"frequency_cm-1": 111, "symmetry": "A", "relative_intensity": 9, "raman_active": true, "kinetic_energy": "S 75%, Nb 18%"}, {"frequency_cm-1": 122, "symmetry": "A", "relative_intensity": 13, "raman_active": true, "kinetic_energy": "S 86%"}, {"frequency_cm-1": 134, "symmetry": "A", "relative_intensity": 1, "raman_active": true, "kinetic_energy": "S 95%"}, {"frequency_cm-1": 165, "symmetry": "A", "relative_intensity": 6, "raman_active": true, "kinetic_energy": "S 94%"}, {"frequency_cm-1": 179, "symmetry": "A", "relative_intensity": 1, "raman_active": true, "kinetic_energy": "S 40%, P 37%, Nb 23%"}, {"frequency_cm-1": 182, "symmetry": "A", "relative_intensity": 1, "raman_active": true, "kinetic_energy": "S 58%, Nb 30%"}, {"frequency_cm-1": 194, "symmetry": "A", "relative_intensity": 5, "raman_active": true, "kinetic_energy": "S 59%, P 27%"}, {"frequency_cm-1": 211, "symmetry": "A", "relative_intensity": 7, "raman_active": true, "kinetic_energy": "S 70%, P 20%"}, {"frequency_cm-1": 220, "symmetry": "A", "relative_intensity": 19, "raman_active": true, "kinetic_energy": "S 54%, P 25%, Nb 21%"}, {"frequency_cm-1": 261, "symmetry": "A", "relative_intensity": 35, "raman_active": true, "kinetic_energy": "S 84%"}, {"frequency_cm-1": 274, "symmetry": "A", "relative_intensity": 1, "raman_active": true, "kinetic_energy": "S 88%"}, {"frequency_cm-1": 279, "symmetry": "A", "relative_intensity": 8, "raman_active": true, "kinetic_energy": "S 91%"}, {"frequency_cm-1": 283, "symmetry": "A", "relative_intensity": 50, "raman_active": true, "kinetic_energy": "S 84%"}, {"frequency_cm-1": 297, "symmetry": "A", "relative_intensity": 16, "raman_active": true, "kinetic_energy": "S 91%"}, {"frequency_cm-1": 328, "symmetry": "A", "relative_intensity": 19, "raman_active": true, "kinetic_energy": "S 73%, Nb 19%"}, {"frequency_cm-1": 385, "symmetry": "A", "relative_intensity": 0, "raman_active": true, "kinetic_energy": "S 88%"}, {"frequency_cm-1": 432, "symmetry": "A", "relative_intensity": 4, "raman_active": true, "kinetic_energy": "S 72%, P 26%", "motion": "stretches P–S"}, {"frequency_cm-1": 523, "symmetry": "A", "relative_intensity": 24, "raman_active": true, "kinetic_energy": "P 60%, S 39%", "motion": "stretches P–S"}, {"frequency_cm-1": 534, "symmetry": "A", "relative_intensity": 89, "raman_active": true, "kinetic_energy": "P 59%, S 41%", "motion": "stretches P–S"}, {"frequency_cm-1": 552, "symmetry": "A", "relative_intensity": 3, "raman_active": true, "kinetic_energy": "P 77%, S 23%", "motion": "stretches P–S"}, {"frequency_cm-1": 585, "symmetry": "A", "relative_intensity": 100, "raman_active": true, "kinetic_energy": "P 59%, S 41%", "motion": "stretches P–S"}, {"frequency_cm-1": 587, "symmetry": "A", "relative_intensity": 9, "raman_active": true, "kinetic_energy": "P 69%, S 30%", "motion": "stretches P–S"}]}, "structure": {"cell": {"a": 5.988, "b": 6.06, "c": 7.207, "alpha": 65.69, "beta": 65.79, "gamma": 60.43}, "sites": [["Nb", "1a", 0, 0, 0], ["P", "1a", 0.6274, 0.5848, 0.1709], ["P", "1a", 0.7315, 0.6981, 0.8272], ["S", "1a", 0.0767, 0.3885, 0.7439], ["S", "1a", 0.2592, 0.868, 0.252], ["S", "1a", 0.4226, 0.7434, 0.7506], ["S", "1a", 0.6164, 0.2216, 0.2549], ["S", "1a", 0.7933, 0.033, 0.7456], ["S", "1a", 0.9172, 0.5774, 0.2479]], "relaxed_in": "r²SCAN+rVV10", "starting_structure": "a calculated one from the Alexandria database"}, "ground_state": {"method": "r²SCAN+rVV10", "program": "dft", "energy_above_hull_meV_per_atom": 39, "magnetic_order": "ferromagnetic", "kind_of_order_is_decided_in_this_method": false}, "notes_on_the_results": {"notes": ["The second strongest line, at 534 cm⁻¹, is 89% as strong as the strongest, so a small error could make them change places.", "The Born charges, as means over directions and each element's atoms, are 4.11 for Nb, 2.69 for P and −1.58 for S. A line's dipole needn't follow from the mean Born charges, since their principal values run from 2.59 to 5.58 for Nb, from 0.41 to 4.14 for P and from −3.91 to −0.41 for S.", "The remaining notes are on the crystal's structure and ground state.", "The crystal's relaxation began in space group R3 with 9 atoms in the primitive cell, and didn't keep that symmetry.", "The magnetic order is undecided, since the lowest states are too close to rank with confidence."]}, "run_times": {"this_property": ["r²SCAN+rVV10 finite-difference Γ-point phonons with their ground state (9 atoms, 210 k-points, spin-polarised): 16 min on 16 vCPUs (Intel Xeon).", "r²SCAN+rVV10 single point with Berry-phase polarisation, 55 runs (9 atoms, 210 k-points, spin-polarised): 8 to 56 s each on 16 vCPUs, summing to 19 min.", "HSE06 single point (9 atoms, 48 k-points, spin-polarised): 19 s on 16 vCPUs (AMD EPYC).", "HSE06 DFPT permittivity and Born charges with their ground state (9 atoms, 48 k-points, further k-points of its own for the field's response, spin-polarised): 4.7 min on 32 vCPUs (Intel Xeon).", "Together these used 12 vCPU-hours."]}}